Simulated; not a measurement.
{"formula": "Ba2MgPd4Ga3", "space_group": "P-4m2", "property": "optical response and colour of a metal", "method": {"name": "r²SCAN", "program": "dft", "known_error": "In our tests on 21 metals, its reflectance near 633 nm missed the measured one by 4 percentage points in the median, but by 19 to 28 in copper, TiN and AuAl₂, and in an earlier test by 38 in VN."}, "notes": ["The spectrum is that of independent particles, without local fields or spin–orbit coupling. The free electrons' damping isn't calculated, but taken as 0.1 eV. The transitions between bands are smeared by 0.1 eV, and their lifetimes, which would smooth peaks and dips, are left out.", "A reflectance is a flat surface's at normal incidence, and the colour is that of its mirror reflection in daylight. They and ε are means over polarisations. The film is free-standing and has that mean ε, and the sunlight is AM1.5G. The sphere is far smaller than the wavelength, and a value for a range is a mean over photon energy.", "The lowest plasmon is taken as the first energy at which ε₁ rises through zero with an ε₂ under 2, or under 5 if that zero is sharp. The strongest peak of energy loss can lie far higher. Over 8 eV ε₁ often grazes zero, so the plasmon can be many eV wide, and another zero could have counted. Its energy hasn't been tested against measurement."], "structure": {"cell": {"a": 4.506, "c": 10.676}, "sites": [["Ba", "2g", 0, 0.5, 0.2578], ["Mg", "1a", 0, 0, 0], ["Pd", "1c", 0.5, 0.5, 0.5], ["Pd", "1d", 0, 0, 0.5], ["Pd", "2g", 0, 0.5, 0.8651], ["Ga", "1b", 0.5, 0.5, 0], ["Ga", "2g", 0, 0.5, 0.6132]], "relaxed_in": "r²SCAN", "starting_structure": "a calculated one from the Alexandria database"}, "values": {"unscreened_plasma_energy_of_free_electrons_eV": 4.55, "least_unscreened_plasma_energy_over_polarisations_eV": 3.85, "polarisation_of_plasmon_and_onset": "across c", "lowest_plasmon_eV": 10.84, "interband_onset_eV": null, "reflectance_percent": {"450 nm": 44, "550 nm": 63, "633 nm": 65, "650 nm": 66}, "permittivity_at_633_nm": {"ε1": -9.4, "ε2": 12}, "interband_ε2": {"0.5 eV": 70, "0.75 eV": 48, "1 eV": 31, "1.25 eV": 25, "1.5 eV": 18, "2 eV": 11, "3 eV": 6.8, "5 eV": 4.8}, "plasmonic_quality_−ε1/ε2_at_633_nm": 0.78, "colour_CIELAB": {"L*": 83, "a*": -4, "b*": 16, "C*": 16}, "sunlight_absorbed_by_an_opaque_piece_percent": 34, "daylight_through_a_10_nm_film_percent": 39, "width_of_hyperbolic_range_eV": 0.0, "absorption_of_a_small_sphere_in_water_um2_per_um3": {"400 to 700 nm": 31, "700 to 1350 nm": 5.4}, "mean_interband_ε2_from_800_to_2500_nm": 35}, "ground_state": {"method": "r²SCAN", "program": "dft", "energy_above_hull_meV_per_atom": 43, "magnetic_order": "none"}, "notes_on_the_results": {"notes": ["The free electrons' plasma energy is 4.55 eV (4.9 across c and 3.8 along c). The plasmon is given for light polarised across c, where the crystal conducts best. That polarisation's ε₁ first rises through zero at 5.82 eV, but with an ε₂ of 3.0 that is too damped to count as a plasmon. With such a loss a zero counts only if its width is under a fifth of its energy, and this one's width is 5.05 eV. The lowest zero that is sharp, or has little loss, is the plasmon at 10.84 eV.", "For light polarised across c, the ε₂ of the transitions between bands is already over 1 at 0.3 eV, the lowest energy that is looked at, so no onset is given. A clear window, in which it stays under 1 just above the plasmon, is looked for only where the plasmon lies under 5 eV.", "At 633 nm, by axis, ε is −7.7 + 13i across c and −13 + 10i along c. Depending on the polarisation, it reflects 62% across c and 73% along c, a contrast of 11 points.", "Between 0.5 and 5 eV, a small sphere of it in water absorbs with its most prominent peak at 2.67 eV, where its cross-section for each volume is 53 μm² per μm³ and ε is −2.9 + 3.5i for the polarisation that absorbs most. By 5 eV that cross-section has risen further, to 81. The sphere's plasmon needs ε₁ near −3.5 and a small ε₂.", "From 2.90 eV to 3.55 eV, ε₁ is negative for one polarisation and positive for another, and that is the widest of several such stretches. But to count as hyperbolic it has to be larger in size than ε₂ in both, and no such range is 0.05 eV wide. Within that stretch it comes nearest at 3.28 eV, where ε is −2.4 + 6.7i across c and 1.4 + 6.5i along c."]}, "run_times": {"this_property": ["r²SCAN single point with independent-particle optics (10 atoms, 294 k-points, 147-point k-mesh for the optics, 166 bands, k·p interpolation between the k-points): 98 s on 4 vCPUs (AMD EPYC)."]}}